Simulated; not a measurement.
{"formula": "Mg2Ag3Ga3", "space_group": "Pmmm", "property": "plasma frequency and Fermi velocity", "method": {"name": "r²SCAN", "program": "The DFT code and BoltzTraP2 26.3.1", "known_error": "In our tests on 28 metals, its plasma frequencies missed the measured ones by 13% in the median and were mostly too high, most of all in the magnets Fe and FeSn, at 1.7 and 2.6 times the measured."}, "notes": ["BoltzTraP2 interpolated the bands from 1656 irreducible k-points. The sums over the Fermi surface are at 300 K, without spin–orbit coupling. The plasma frequency is Drude's, unscreened. All electrons are taken to have one mean free path λ, which isn't calculated. Correlations that make electrons heavier are left out."], "structure": {"cell": {"a": 4.065, "b": 4.182, "c": 8.175}, "sites": [["Mg", "2q", 0, 0, 0.2497], ["Ag", "1b", 0.5, 0, 0], ["Ag", "1d", 0.5, 0, 0.5], ["Ag", "1e", 0, 0.5, 0], ["Ga", "1g", 0, 0.5, 0.5], ["Ga", "2t", 0.5, 0.5, 0.2523]], "relaxed_in": "r²SCAN", "starting_structure": "a calculated one from the Alexandria database"}, "values": {"plasma_frequency_eV": 7.74, "rms_fermi_velocity_1e5_m_per_s": 11.5, "resistivity_times_mean_free_path_1e-16_ohm_m2": 9.86, "lowest_plasma_frequency_eV": 7.34, "highest_plasma_frequency_eV": 8.13, "resistivity_times_mean_free_path_along_best_axis_1e-16_ohm_m2": 9.09, "resistivity_times_mean_free_path_along_worst_axis_1e-16_ohm_m2": 11.1}, "ground_state": {"method": "r²SCAN", "program": "dft", "energy_above_hull_meV_per_atom": 41, "magnetic_order": "none"}, "notes_on_the_results": {"notes": ["The plasma frequency is 8.13 eV along a, 7.71 along b and 7.34 along c, with a root mean square of 7.74. On their own k-mesh, these sums have 0.30 states per eV and atom at the Fermi level.", "The resistivity times λ is 9.09 × 10⁻¹⁶ Ω m² along a, 9.60 along b and 11.1 along c, with a harmonic mean of 9.86."]}, "run_times": {"this_property": ["r²SCAN single point with band energies (8 atoms, 320 k-points, bands at 107 k-points): 15 s on 4 vCPUs (AMD EPYC).", "r²SCAN single point with band energies, 7 runs (8 atoms, 320 k-points): from 11 s (bands at 320 k-points) to 16 s (bands at 828 k-points) on 16 vCPUs (AMD EPYC), summing to 91 s.", "BoltzTraP2, band interpolation and Boltzmann transport, 4 runs (8 atoms, 5 bands): from 12 s (252 irreducible k-points) to 22 s (1,656 irreducible k-points) on 4 vCPUs (AMD EPYC), summing to 61 s.", "Together these used 29 vCPU-minutes."]}}